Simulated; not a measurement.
{"formula": "K2Sn2S3", "space_group": "I2_13", "property": "spin–orbit splittings at the band edges", "method": {"name": "r²SCAN with spin–orbit coupling", "program": "dft", "known_error": "In our tests on 11 semiconductors with no atom heavier than tellurium, r²SCAN's split-off energies were typically 5% under the measured ones (in Carrier and Wei, arXiv:cond-mat/0403409), while its gaps are usually too narrow, and its spin splittings have had only one test against measurement (Sakano et al., arXiv:1205.3005)."}, "notes": ["The bands, and so the gap, were made self-consistent with spin–orbit coupling, with no atom moved.", "Coordinates of k are in the reciprocal axes of the conventional cell.", "The remaining notes are on the crystal's structure and ground state.", "The gap in r²SCAN+rVV10 is typically 20 to 30% too narrow, by our tests.", "With spin–orbit coupling a gap in r²SCAN+rVV10 is usually too narrow, so it needn't be nearer the real one than the gap without."], "values": {"r²SCAN_gap_without_the_coupling_eV": 1.25, "r²SCAN_gap_with_the_coupling_eV": 1.08, "valence_top_at": "near k = (0.99, 0.01, 0)", "conduction_bottom_at": "near k = (0.94, 0, 0)", "valence_spin_splitting_meV": 4, "valence_spin_splitting_coefficient_α_eV_Å": 0.19, "conduction_spin_splitting_meV": 59, "conduction_spin_splitting_coefficient_α_eV_Å": 0.71}, "structure": {"cell": {"a": 9.565}, "sites": [["K", "8a", 0.0366, 0.0366, 0.0366], ["Sn", "8a", 0.2628, 0.2628, 0.2628], ["S", "12b", 0.3142, 0, 0.25]], "relaxed_in": "r²SCAN+rVV10", "starting_structure": "a calculated one, made by putting other elements into a structure from the Materials Project or the Crystallography Open Database and relaxing it with the learned potential PET-OMat"}, "ground_state": {"method": "r²SCAN+rVV10", "program": "dft", "energy_above_hull_meV_per_atom": 46, "magnetic_order": "none"}, "notes_on_the_results": {"notes": ["Without the coupling, neither edge is a threefold level that lies clear of the other bands, so no split-off energy is given.", "Spins at the valence edge: the band's two branches lie 3.8 meV apart. The edge lies 0.010 Å⁻¹ from H, where time reversal makes them meet, and under 1 meV higher than the band there. Near H they part by 2αk, with a linear coefficient α of 0.19 eV Å in every direction. The spins point towards the point or away from it, in a radial pattern. Their component along any one axis makes up at most 33% of their squared length, with each direction of k weighted by its splitting squared. Rashba's pattern makes up 0% of the spins' squared length, with the same weights.", "Spins at the conduction edge: the band's two branches lie 59 meV apart. The edge lies 0.041 Å⁻¹ from H, where time reversal makes them meet, and 13 meV lower than the band there. Near H they part by 2αk, with a linear coefficient α of 0.71 eV Å in every direction. The spins point towards the point or away from it, in a radial pattern. Their component along any one axis makes up at most 33% of their squared length, with each direction of k weighted by its splitting squared. Rashba's pattern makes up 0% of the spins' squared length, with the same weights."]}, "run_times": {"this_property": ["r²SCAN single point, 2 runs (14 atoms): 5 s (3×3×3 k-mesh) and 11 s (5×5×5 k-mesh) on 4 vCPUs.", "r²SCAN single point with band energies, 4 runs (14 atoms, 3×3×3 k-mesh): from 11 s to 25 s (both of those: bands at 19 k-points) on 4 vCPUs (Intel Xeon), summing to 71 s.", "r²SCAN+SOC single point with band energies (14 atoms, 3×3×3 k-mesh, with a search for the band edges over many further k-points): 23 s on 16 vCPUs (Intel Xeon).", "Together these used 12 vCPU-minutes."]}}